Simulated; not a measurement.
{"formula": "Na2MnNpS4", "space_group": "P2/m", "property": "refractive index and optical absorption", "method": {"name": "r²SCAN by independent particles, moved to HSE06's gap, without excitons, local fields, phonons or spin–orbit coupling", "program": "dft", "known_error": "We have no test on magnets, and in our tests on 54 other crystals with direct gaps over 1.2 eV, it missed the refractive index measured below the gap by 3% on average."}, "notes": ["Spin–orbit coupling, which is left out, splits a partly filled f shell, and may change the gap and this spectrum markedly.", "The onsets share the error of HSE06's gap. We have no test on such magnets, and in our tests on four magnetic dioxides of actinides HSE06 missed the measured gap by 0.3 eV on average.", "The remaining notes are on the crystal's structure and ground state.", "A partly filled 5f shell has several states in r²SCAN, and a calculation can end in one that is up to 0.1 eV per atom above the lowest, with another gap and another ranking of the magnetic orders.", "The ground state's moments on neptunium are the spins alone, without the orbital moments that spin–orbit coupling brings. The real moments on neptunium, and their order, may be quite different, or they may vanish.", "r²SCAN puts the filled 5f levels of neptunium too high and the empty ones too low, so the real gap may be much wider than r²SCAN's.", "r²SCAN can choose the wrong magnetic order, or give one to a crystal that really has none."], "caution": "Some of these results are doubtful; see the notes after them.", "values": {"refractive_index_at_long_wavelengths": 2.34, "electronic_permittivity": 5.49, "refractive_index_at_589_nm": 2.6, "refractive_index_at_589_nm_by_polarisation": {"nearly perpendicular to the ab plane": 2.33, "along b": 2.63, "at 8° from a": 2.82}, "birefringence_at_long_wavelengths": 0.263, "birefringence_at_589_nm": 0.491, "abbe_number": null, "onset_of_direct_absorption_at_1_per_μm_eV": 2.2, "onset_above_band_gap_eV": 0.18, "onset_of_direct_absorption_at_10_per_μm_eV": 3.46, "direct_absorption_at_589_nm_per_μm": 0, "efficiency_of_an_ideal_solar_cell_0.5_μm_thick_by_direct_absorption_percent": 17.2}, "structure": {"cell": {"a": 6.583, "b": 3.937, "c": 6.974, "beta": 108.48}, "sites": [["Na", "1a", 0, 0, 0], ["Na", "1e", 0.5, 0.5, 0], ["Mn", "1f", 0, 0.5, 0.5], ["Np", "1g", 0.5, 0, 0.5], ["S", "2m", 0.2351, 0, 0.7177], ["S", "2n", 0.2515, 0.5, 0.2722]], "relaxed_in": "r²SCAN", "starting_structure": "a calculated one from the Alexandria database"}, "ground_state": {"method": "r²SCAN", "program": "dft", "energy_above_hull_meV_per_atom": 30, "magnetic_order": "antiferromagnetic"}, "notes_on_the_results": {"notes": ["Every transition is moved up by 1.11 eV, which makes the least direct gap 2.13 eV, as in HSE06. The band gap in HSE06 is 2.02 eV, and without phonons nothing is absorbed between the two.", "The transition across r²SCAN's least direct gap is forbidden or nearly so: its Kane energy 2|p|²/m is under 0.01 eV. No transition at that point up to 3.0 eV higher has a mean Kane energy of 1 eV.", "Some polarisation reaches 1 per μm at 2.16 eV, and at 2.34 eV all of them do, a spread of 0.18 eV. The first polarisation lies along b and the last nearly perpendicular to the ab plane, 90° apart.", "Up to 9 eV, the mean ε₂, smoothed by 0.1 eV, has peaks of 1.5 at 2.5 eV and 5.5 at 5.6 eV.", "The mean index doesn't rise from 656 nm to 486, where it is 2.50 and 2.49, so it has no Abbe number.", "Sunlight (AM1.5G) offers 14.2 mA/cm² above the band gap of 2.02 eV, of which a film 500 nm thick on a mirror, with no reflection at its front, absorbs 10.9 by direct transitions. With only the radiative loss of a perfect absorber with that gap, a film's efficiency would be 17.2%. That is as uncertain as the absorption near the edge.", "The shift exceeds the gap that it corrects, so the strength of the absorption near the edge is uncertain. Where that absorption is strong, the index is uncertain too, even at long wavelengths. In a magnet one shift for all transitions is crude, and those within an ion's own shell, which colour many such crystals, are missing. Its magnetic order, with its orbitals, has less symmetry than the given structure, and so adds to any difference between polarisations. Domains, or warmth, would average that part out. With Np, spin–orbit coupling could lower the edge by anything from almost nothing to about 1.2 eV, and no value from this spectrum is corrected for that. If p, d or f levels of Np form a band edge, spin–orbit coupling mixes them, which can brighten a weak or forbidden transition, though not one that parity forbids, and can shrink the spread between polarisations. r²SCAN misplaces the f levels of Np, so the transitions from or to them are unreliable.", "The remaining notes are on the crystal's structure and ground state.", "In its magnetic order, a distortion shifts atoms by up to 0.02 Å, which is averaged out in the structure that is given."]}, "run_times": {"this_property": ["HSE06 single point with band energies, 2 runs (16 atoms, 24 k-points, bands at 8 k-points, spin-polarised): 8.8 to 13 min each on 16 vCPUs (Intel Xeon).", "PBEsol+U single point, 3 runs (16 atoms, 8 k-points, spin-polarised): 25 s to 2.6 min each on 4 vCPUs (Intel Xeon), summing to 4.1 min.", "PBEsol+U search for the lowest filling of the orbitals (16 atoms, 8 k-points, spin-polarised, light settings): 3.6 min on 4 vCPUs (Intel Xeon).", "r²SCAN single point with independent-particle optics, 2 runs (16 atoms, 120 k-points, spin-polarised): 2.9 min (1 k-point for the optics, 58 empty bands) and 18 min (99 empty bands, k·p interpolation between the k-points) on 16 vCPUs (Intel Xeon).", "Together these used 12 vCPU-hours."]}}